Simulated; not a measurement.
{"formula": "Ca3Ag2Al", "space_group": "P4/mmm", "property": "plasma frequency and Fermi velocity", "method": {"name": "r²SCAN", "program": "The DFT code and BoltzTraP2 26.3.1", "known_error": "In our tests on 28 metals, its plasma frequencies missed the measured ones by 13% in the median and were mostly too high, most of all in the magnets Fe and FeSn, at 1.7 and 2.6 times the measured."}, "notes": ["BoltzTraP2 interpolated the bands from 860 irreducible k-points. The sums over the Fermi surface are at 300 K, without spin–orbit coupling. The plasma frequency is Drude's, unscreened. All electrons are taken to have one mean free path λ, which isn't calculated. Correlations that make electrons heavier are left out."], "values": {"plasma_frequency_eV": 5.36, "rms_fermi_velocity_1e5_m_per_s": 6.68, "resistivity_times_mean_free_path_1e-16_ohm_m2": 13.4, "lowest_plasma_frequency_eV": 4.52, "highest_plasma_frequency_eV": 5.73, "resistivity_times_mean_free_path_along_best_axis_1e-16_ohm_m2": 11.6, "resistivity_times_mean_free_path_along_worst_axis_1e-16_ohm_m2": 19.4}, "structure": {"cell": {"a": 3.609, "c": 11.641}, "sites": [["Ca", "1a", 0, 0, 0], ["Ca", "2g", 0, 0, 0.3273], ["Ag", "2h", 0.5, 0.5, 0.1654], ["Al", "1d", 0.5, 0.5, 0.5]], "relaxed_in": "r²SCAN", "starting_structure": "a calculated one from the Alexandria database"}, "ground_state": {"method": "r²SCAN", "program": "dft", "energy_above_hull_meV_per_atom": 54, "magnetic_order": "none"}, "notes_on_the_results": {"notes": ["The plasma frequency is 5.73 eV in the ab plane and 4.52 along c, with a root mean square of 5.36. On their own k-mesh, these sums have 0.62 states per eV and atom at the Fermi level.", "The resistivity times λ is 11.6 × 10⁻¹⁶ Ω m² in the ab plane and 19.4 along c, with a harmonic mean of 13.4."]}, "run_times": {"this_property": ["r²SCAN single point with band energies, 2 runs (6 atoms, 288 k-points): 13 s (bands at 60 k-points) and 19 s (bands at 140 k-points) on 4 vCPUs (AMD EPYC).", "r²SCAN single point with band energies, 5 runs (6 atoms, 288 k-points): from 8 s (bands at 355 k-points) to 14 s (bands at 320 k-points) on 16 vCPUs (AMD EPYC), summing to 55 s.", "BoltzTraP2, band interpolation and Boltzmann transport, 4 runs (6 atoms): from 11 s (6 bands, 355 irreducible k-points) to 20 s (6 bands, 860 irreducible k-points) on 4 vCPUs, summing to 59 s.", "Together these used 21 vCPU-minutes."]}}